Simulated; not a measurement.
{"molecule": "Hf(NMe2)(OH)3", "what": "The cross section and rate for the ionisation of (dimethylamido)trihydroxohafnium by electrons, with its polarisability, in the gas", "formula": "C2H9HfNO3", "ligands": {"NMe2": "dimethylamido", "OH": "hydroxo"}, "about": "Each species is calculated as one molecule in vacuum, in its lowest form found. Molecules are chosen to fill series, and some have never been made.", "series": ["The ions of M(NMe2)(OH)3, in the gas", "The ions of Hf(OH)3X, in the gas", "The ions of Hf(NMe2)X3, in the gas", "The ions of Hf(NMe2)₄₋ₙ(OH)ₙ, in the gas", "The ions of Hf(NMe2)(OH)ₙ, in the gas"], "method": {"structure": "The lowest form found of the neutral, a singlet, from starts that the learned potential OrbMol-v2 proposed. It was relaxed in ωB97X-D3(BJ), in PySCF.", "cross_section": "The binary-encounter-Bethe (BEB) model of Kim and Rudd (Phys. Rev. A 50, 3954), a formula with no fitted constant, on the binding and kinetic energies of Hartree–Fock orbitals from PySCF 2.15.1. Those are in def2-TZVP. The level with the largest share (100%) of the orbital that ωB97X-D3(BJ)'s ion lacks is moved to ωB97M-V's vertical ionisation energy, as is any that lies above that, and the others keep Hartree–Fock's energies, which are often too deep. The rates depend strongly on those levels, so they're rougher than the peak. It's the total over all the ions that a collision gives, but leaves out excitation followed by autoionisation. Orbitals of like energies are listed together. Atoms beyond Ne have that basis uncontracted, and SBKJC core potentials, after Huo and Kim (Chem. Phys. Lett. 319, 576). Ionisation from those cores is left out.", "on_G₀W₀'s_levels": "The same sum, on ωB97X-D3(BJ)'s orbitals in that basis, with their binding energies from PySCF's G₀W₀ (density-fitted, by analytic continuation), and with no level moved. Each estimates a band of the photoelectron spectrum, without spin–orbit coupling, though beyond about 20 eV a real band often breaks up into satellites. Levels that DFT puts deeper than 40 eV only keep DFT's energies, and are marked so. A level's make-up is Löwdin's, in the free atoms' orbitals.", "dipole_and_polarisability": "ωB97M-V without its VV10 term, in PySCF, with all electrons in x2c-TZVPPall and diffuse functions. The polarisability is the electronic part alone, from the dipole in small static fields."}, "checks_against_measurements": ["On 1 measured peak cross section of a transition metal's compound, BEB on Hartree–Fock's levels is off by 0.30 Å² (2.0%), but that is too few to judge. BEB on G₀W₀'s levels is off by 9.7%.", "The rates, and the cross sections away from the peak, aren't checked.", "On 23 measured first photoelectron bands of transition metals' compounds (mostly closed shells), G₀W₀ is off by a mean of 0.25 eV (2.6%) and at most 0.7 eV, which passes the limit of 5% that was set beforehand. Their deeper levels aren't checked.", "On 16 measured polarisabilities (of hydrides, halides, three metallocenes and OsO4), ωB97M-V is off by a mean of 0.31 Å³ (3.6%), which passes the limit of 6% that was set beforehand, as do its trends. It had no case like this one, so this counts as unchecked."], "vertical_ionisation_energy_eV": {"ωB97M-V": 7.99, "PBE0-D3(BJ)": 7.85, "r²SCAN-D4": 7.73, "B2GP-PLYP-D3(BJ)": 8.01, "CCSD(T)": 8.11}, "Hartree–Fock_orbitals_[binding_eV,kinetic_eV,electrons]": [[9.1, 40.3, 2, "moved to the ionisation energy"], [12.1, 43.8, 2], [12.7, 59.8, 2], [13.1, 55.7, 4], [13.6, 53.6, 4], [13.7, 37.9, 2], [13.9, 53.7, 2], [14.4, 27.4, 2], [16.0, 33.9, 2], [16.5, 26.3, 2], [16.8, 29.6, 2], [17.9, 54.7, 4], [18.5, 51.5, 2], [22.1, 39.7, 2], [25.5, 36.7, 2], [31.6, 47.2, 2], [34.5, 74.0, 6], [45.0, 43.2, 6], [81.3, 33.1, 2], [305.9, 436.0, 4], [422.2, 601.9, 2], [558.5, 794.4, 6]], "BEB_cross_section_Å²": {"8 eV": 0.00174, "10 eV": 0.397, "12 eV": 0.771, "15 eV": 2.01, "20 eV": 5.36, "30 eV": 10.7, "50 eV": 15.4, "70 eV": 16.8, "100 eV": 16.8, "200 eV": 14.0, "500 eV": 8.47, "1000 eV": 5.21}, "its_peak": {"eV": 84, "Å²": 17.0}, "BEB_rate_coefficient_for_Maxwellian_electrons_m³_per_s": {"kT = 2 eV": {"value": 5e-16, "with_the_methods'_highest_and_lowest_ionisation_energies": [4.6e-16, 5.7e-16]}, "kT = 3 eV": {"value": 3.3e-15, "with_the_methods'_highest_and_lowest_ionisation_energies": [3.2e-15, 3.6e-15]}, "kT = 5 eV": {"value": 2e-14, "with_the_methods'_highest_and_lowest_ionisation_energies": [2e-14, 2.1e-14]}, "kT = 10 eV": {"value": 1.1e-13, "with_the_methods'_highest_and_lowest_ionisation_energies": [1.1e-13, 1.1e-13]}}, "on_G₀W₀'s_levels": {"G₀W₀_levels_[binding_eV,kinetic_eV,electrons,make-up]": [[8.2, 41.9, 2, "66% N 2p"], [11.0, 55.1, 4, "64% O 2p"], [11.4, 58.6, 2, "93% O 2p"], [11.6, 57.3, 2, "90% O 2p"], [12.1, 53.0, 6, "77% O 2p"], [12.9, 34.7, 2, "51% C 2p, 31% H 1s"], [13.6, 28.0, 2, "59% C 2p, 38% H 1s"], [14.9, 35.0, 2, "47% C 2p, 28% N 2p"], [15.2, 26.7, 2, "52% C 2p, 25% H 1s"], [15.5, 30.5, 2, "47% C 2p, 23% H 1s"], [16.3, 56.3, 4, "70% O 2p"], [16.9, 52.1, 2, "69% O 2p"], [19.7, 40.8, 2, "32% H 1s, 22% C 2p"], [22.6, 37.9, 2, "48% C 2s, 31% H 1s"], [26.9, 47.8, 2, "41% N 2s, 27% C 2s"], [29.8, 74.7, 6, "73% O 2s"], [40.7, 43.0, 6, "95% Hf 5p", "DFT's"], [72.7, 33.5, 2, "97% Hf 5s", "DFT's"], [279.9, 435.5, 4, "99% C 1s", "DFT's"], [391.1, 601.4, 2, "100% N 1s", "DFT's"], [522.2, 793.8, 6, "100% O 1s", "DFT's"]], "BEB_cross_section_Å²": {"10 eV": 0.314, "12 eV": 0.863, "15 eV": 2.94, "20 eV": 7.11, "30 eV": 13.0, "50 eV": 18.2, "70 eV": 19.6, "100 eV": 19.4, "200 eV": 15.8, "500 eV": 9.53, "1000 eV": 5.84}, "its_peak": {"eV": 80, "Å²": 19.7}, "BEB_rate_coefficient_for_Maxwellian_electrons_m³_per_s": {"kT = 2 eV": 5.7e-16, "kT = 3 eV": 4.2e-15, "kT = 5 eV": 2.6e-14, "kT = 10 eV": 1.3e-13}, "agreement": "Its first level, at 8.24 eV, is 3% above ωB97M-V's vertical ionisation energy. Its peak is 16% above that on Hartree–Fock's levels, and its rate at kT = 3 eV is 27% above theirs."}, "in_ωB97M-V": {"dipole_moment_D": 0.51, "mean_polarisability_Å³": 13.0}, "atoms_in_ωB97X-D3(BJ)_Å": "Hf 0.000 0.000 0.000; C -1.243 -2.604 -1.044; N -1.152 -1.677 0.067; C -1.986 -2.056 1.190; H -0.939 -3.628 -0.748; H -0.580 -2.290 -1.867; H -2.274 -2.668 -1.446; H -1.871 -1.338 2.018; H -3.060 -2.087 0.915; H -1.716 -3.058 1.579; O 0.402 0.458 1.843; H 0.713 0.936 2.608; O 1.543 -0.430 -1.099; H 2.334 -0.332 -1.623; O -0.979 1.465 -0.833; H -1.749 1.861 -1.234", "run_times": ["ωB97X-D3(BJ) relaxations of a neutral species, with its vibrations, and its single points in four functionals and with spin–orbit coupling, and its ions at that structure, its Hartree–Fock orbitals and its dipole in small fields, in PySCF (16 atoms): 848 s on 8 vCPUs (AMD EPYC).", "ωB97X-D3(BJ) single points of a neutral and its cation, with the neutral's Hartree–Fock orbitals and G0W0 levels, in PySCF (16 atoms): 54 s on 8 vCPUs (AMD EPYC)."]}